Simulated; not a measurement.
{"formula": "CsRbGeTe3", "space_group": "C2/m", "property": "relaxed structure and formation energy", "method": {"name": "r²SCAN+rVV10", "program": "dft"}, "notes": ["The values with spin–orbit coupling rest on a further run, with no atom moved. All the others leave it out.", "The hull is built from a list of measured and predicted phases of these elements, in the same method. Most of those were relaxed by a learned potential and then loosely by DFT, which in a few left the potential's cell as it was.", "A label such as Te1 counts that element's sites, in the structure's order.", "The formation energy is relative to bcc Cs, bcc Rb, diamond Ge and trigonal Te.", "Our list of phases has no other structure of this formula, so none was compared.", "Without spin–orbit coupling, a narrow gap in r²SCAN+rVV10 of a compound of Sb, Te, Hg or Tl can be too wide as well as too narrow.", "With spin–orbit coupling a gap in r²SCAN+rVV10 is usually too narrow, so it needn't be nearer the real one than the gap without."], "structure": {"cell": {"a": 14.808, "b": 7.688, "c": 10.831, "beta": 124.04}, "sites": [["Cs", "4i", 0.199, 0, 0.8305], ["Rb", "4i", 0.4087, 0, 0.63], ["Ge", "4i", 0.1215, 0, 0.1909], ["Te", "4g", 0, 0.2525, 0], ["Te", "4i", 0.11, 0, 0.4151], ["Te", "4i", 0.3102, 0, 0.2417]], "relaxed_in": "r²SCAN+rVV10", "before_relaxation": {"source": "a calculated one from the Open Quantum Materials Database", "space_group": "P-1", "cell": {"a": 7.816, "b": 8.595, "c": 10.002, "alpha": 86.43, "beta": 67.1, "gamma": 63.71}, "sites": [["Cs", "2i", 0.1182, 0.0647, 0.1761], ["Rb", "2i", 0.2783, 0.3049, 0.6217], ["Ge", "2i", 0.4336, 0.4442, 0.1877], ["Te", "2i", 0.2138, 0.6818, 0.4102], ["Te", "2i", 0.2419, 0.5092, 0.0027], ["Te", "2i", 0.4431, 0.8763, 0.7656]]}}, "values": {"formation_energy_eV_per_atom": -0.776, "energy_above_hull_meV_per_atom": 23, "cohesive_energy_eV_per_atom": 2.97, "band_gap_eV": 0.79, "gap_is_direct": false, "least_direct_gap_eV": 0.88, "density_g_per_cm3": 4.38, "volume_Å3_per_atom": 42.57, "magnetic_order": "none", "formation_energy_with_spin_orbit_eV_per_atom": -0.775, "band_gap_with_spin_orbit_eV": 0.67, "least_direct_gap_with_spin_orbit_eV": 0.81, "dimensions_of_bonding": 3, "is_polar": false, "nearest_neighbours_Å": {"Ge–Te": 2.53, "Rb–Te": 3.58, "Cs–Te": 3.79}, "neighbours": {"Cs": "9 Te at 3.79 to 4.68 Å, 4 Ge (1 at 4.62, 1 at 4.64 and 2 at 4.75 Å) and 1 Rb at 4.68 Å", "Rb": "7 Te at 3.58 to 3.93 Å", "Ge": "4 Te (2 at 2.53 and 2 at 2.67 Å) [GeTe₄ tetrahedron, angles 93 to 117°]", "Te1": "2 Ge at 2.67 Å (87° apart), 2 Rb at 3.93 Å and 4 Cs (2 at 4.21 and 2 at 4.68 Å)", "Te2": "1 Ge at 2.53 Å, 3 Rb (1 at 3.67 and 2 at 3.87 Å) and 2 Cs at 3.79 and 3.92 Å", "Te3": "1 Ge at 2.53 Å, 2 Rb at 3.58 and 3.60 Å and 3 Cs (1 at 3.79 and 2 at 3.91 Å)"}, "shortest_distances_of_other_pairs_Å": {"Ge–Ge": 3.66}, "lowest_mixture_of_other_formulas": [{"formula": "Cs2GeTe4", "space_group": "Pnma", "share_of_atoms": 0.583, "formation_energy_eV_per_atom": -0.727, "structure_is_from": "the Materials Project"}, {"formula": "Rb3GeTe3", "space_group": "C2/c", "share_of_atoms": 0.389, "formation_energy_eV_per_atom": -0.963, "structure_is_by_analogy": true}, {"formula": "Ge", "share_of_atoms": 0.028}], "energy_above_that_mixture_meV_per_atom": 23}, "notes_on_the_results": {"notes": ["DFT reaches this structure both by itself and after a learned potential has taken the relaxation's first steps. No distortion of lower symmetry was looked for, except any that an order of spins or orbitals brings, so the crystal may be unstable against one.", "The crystal's relaxation began in space group P-1 with 12 atoms in the primitive cell, and ended within 0.03 Å of the higher symmetry of space group C2/m.", "Through its 4 Te, Ge shares an edge with 1 Ge. That count leaves out Cs and Rb.", "No moments survive from a start with parallel spins.", "The band gap is indirect, from a point near k = (0.23, 0, −0.11) to the zone-boundary point k = (1, 0, −0.5). The least direct gap lies at a point near k = (0.86, 0, −0.47). Here k is in the reciprocal axes of the conventional cell."], "on_the_method": {"known_error": "On compounds with a large volume per atom in our tests, it missed measured formation enthalpies by 0.06 eV per atom and volumes by 1.7% on average. Its competing phases and elements may have used any of our builds. Put on one zero, their energies agreed within 0.13 meV per atom in nine of ten, but about one magnetic run in fifty ended in another state."}}, "run_times": {"relaxation_and_ground_state": ["The learned potential PET-MAD, first guess at the structure, which DFT may not use (12 atoms): 10 s on 4 vCPUs (Intel Xeon).", "r²SCAN+rVV10 single point, 3 runs (12 atoms): from 9 s (36 k-points) to 12 s (18 k-points, spin-polarised) on 16 vCPUs (Intel Xeon), summing to 32 s.", "r²SCAN+rVV10 relaxation, 6 runs (12 atoms): from 9 s (18 k-points, 6 steps) to 63 s (48 k-points, 10 steps) on 16 vCPUs (Intel Xeon), summing to 2.8 min.", "r²SCAN+rVV10 single point with band energies, 3 runs (12 atoms, 48 k-points): from 21 s (bands at 180 k-points) to 26 s (bands at 60 k-points) on 16 vCPUs, summing to 72 s.", "r²SCAN+rVV10+SOC single point with band energies, 2 runs (12 atoms, 36 k-points): 36 s (with a search for the band edges over many further k-points) and 54 s (bands at 16 k-points) on 16 vCPUs (Intel Xeon).", "Together these used 97 vCPU-minutes."]}}